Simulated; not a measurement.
{"formula": "WCr5Ir6", "space_group": "P2/m", "property": "plasma frequency and Fermi velocity", "method": {"name": "r²SCAN", "program": "The DFT code and BoltzTraP2 26.3.1", "known_error": "In our tests on 28 metals, its plasma frequencies missed the measured ones by 13% in the median and were mostly too high, most of all in the magnets Fe and FeSn, at 1.7 and 2.6 times the measured."}, "notes": ["BoltzTraP2 interpolated the bands from 10013 irreducible k-points. The sums over the Fermi surface are at 300 K, without spin–orbit coupling. The plasma frequency is Drude's, unscreened. All electrons are taken to have one mean free path λ, which isn't calculated. Correlations that make electrons heavier are left out.", "These are the figures of the magnetic order that is given, and can change much with that order.", "The remaining notes are on the crystal's structure and ground state.", "r²SCAN puts the magnetic metals Cr, Fe and Co too low in energy beside many of their compounds, so one that has been made can seem unstable, most of all where that element is among its competing phases.", "r²SCAN can give a metal moments that are too large, or that the real one lacks, and can choose the wrong order.", "r²SCAN's large moments on Cr made several metals' volumes over 5% too large in our tests."], "values": {"plasma_frequency_eV": 3.67, "rms_fermi_velocity_1e5_m_per_s": 3.08, "resistivity_times_mean_free_path_1e-16_ohm_m2": 13.8, "lowest_plasma_frequency_eV": 3.45, "highest_plasma_frequency_eV": 3.82, "resistivity_times_mean_free_path_along_best_axis_1e-16_ohm_m2": 13.5, "resistivity_times_mean_free_path_along_worst_axis_1e-16_ohm_m2": 14.1}, "structure": {"cell": {"a": 4.602, "b": 5.491, "c": 6.611, "beta": 92.68}, "sites": [["W", "1a", 0, 0, 0], ["Cr", "1b", 0, 0.5, 0], ["Cr", "2m", 0.3468, 0, 0.66], ["Cr", "2n", 0.3409, 0.5, 0.667], ["Ir", "2j", 0.5, 0.2513, 0], ["Ir", "4o", 0.1566, 0.251, 0.3316]], "relaxed_in": "r²SCAN", "starting_structure": "a calculated one from the Alexandria database"}, "ground_state": {"method": "r²SCAN", "program": "dft", "energy_above_hull_meV_per_atom": 1, "magnetic_order": "antiferromagnetic"}, "notes_on_the_results": {"notes": ["The plasma frequency is 3.82 eV at 12° from a, 3.73 along b and 3.45 at 12° from the normal to the ab plane, with a root mean square of 3.67. On their own k-mesh, these sums have 0.76 states per eV and atom at the Fermi level.", "The resistivity times λ is 13.5 × 10⁻¹⁶ Ω m² at 6° from the normal to the bc plane, 13.8 along b and 14.1 at 6° from c, with a harmonic mean of 13.8."]}, "run_times": {"this_property": ["r²SCAN single point with band energies, 67 runs (24 atoms, 280 k-points, spin-polarised): from 68 s (bands at 74 k-points) to 5.6 min (bands at 160 k-points) on 16 vCPUs, summing to 3.5 h.", "BoltzTraP2, band interpolation and Boltzmann transport, 4 runs (24 atoms, 32 bands): from 5 s (74 irreducible k-points) to 13 s (1,262 irreducible k-points) on 4 vCPUs (Intel Xeon), summing to 37 s.", "BoltzTraP2, band interpolation and Boltzmann transport, 2 runs (24 atoms, 32 bands): 34 s (3,526 irreducible k-points) and 4.2 min (10,013 irreducible k-points) on 32 vCPUs (AMD EPYC).", "Together these used 58 vCPU-hours."]}}